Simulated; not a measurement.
{"formula": "BaZnCl4", "space_group": "Pbcn", "property": "Seebeck coefficient against doping and temperature", "of": {"carriers": "holes"}, "method": {"name": "Boltzmann equation at a constant relaxation time, on r²SCAN's bands with spin–orbit coupling and without rVV10", "program": "The DFT code and BoltzTraP2 26.3.1", "known_error": "In our only tests with gaps over 1 eV in r²SCAN, on three oxides and TiCoSb, whose gaps reach 2.2 eV, it fell short of all 14 measured coefficients, typically by a third. Our checks add no k-points between the lines that a note describes, so a value can occasionally be off by several times what they show, above all where many bands cross near an edge, as in a supercell."}, "notes": ["Each mass is that of one parabolic band with as many holes and the same conductivity or Seebeck coefficient.", "The values without an axis are for grains of all orientations side by side.", "While one sign of carrier conducts, the coefficient depends on how the relaxation time changes with energy, and not on its length. The second set of values has scattering in proportion to the density of states, which in doped crystals missed measurements by more, nearly always falling short, and sometimes had the wrong sign.", "Doping only moves the Fermi level in the static crystal's bands, which is crude at 10²¹ per cm³. Phonon drag and polarons are left out, and whether the crystal can be so doped or so heated isn't calculated.", "The remaining notes are on the crystal's structure and ground state.", "The gap of a halide in r²SCAN+rVV10 is typically 25 to 35% too narrow, by our tests."], "caution": "Some of these results are doubtful; see the notes after them.", "values": {"net_doping_per_cm3": [1e+18, 1e+19, 1e+20, 1e+21], "seebeck_coefficient_microvolt_per_K": {"300 K": [605, 408, 222, 95], "600 K": [742, 544, 350, 178], "900 K": [806, 608, 411, 221]}, "seebeck_coefficient_with_scattering_by_density_of_states_microvolt_per_K": {"300 K": [527, 330, 143, 8], "600 K": [645, 447, 252, 79], "900 K": [717, 519, 322, 136]}, "seebeck_coefficient_by_axis_microvolt_per_K": {"a": {"300 K": [601, 404, 219, 101], "600 K": [745, 547, 353, 183], "900 K": [807, 609, 411, 222]}, "b": {"300 K": [564, 367, 179, 51], "600 K": [704, 506, 312, 157], "900 K": [809, 611, 415, 240]}, "c": {"300 K": [630, 433, 245, 91], "600 K": [746, 548, 352, 172], "900 K": [804, 606, 408, 217]}}, "conductivity_over_relaxation_time_1e18_per_ohm_m_s": {"300 K": [0.0098, 0.097, 0.89, 5.5], "600 K": [0.0053, 0.053, 0.51, 4.2], "900 K": [0.0036, 0.036, 0.36, 3.2]}, "conductivity_over_relaxation_time_by_axis_1e18_per_ohm_m_s": {"a": {"300 K": [0.019, 0.19, 1.7, 10], "600 K": [0.01, 0.1, 1.0, 8.2], "900 K": [0.0071, 0.071, 0.7, 6.3]}, "b": {"300 K": [0.0029, 0.029, 0.24, 0.97], "600 K": [0.0011, 0.011, 0.1, 0.69], "900 K": [0.00068, 0.0068, 0.067, 0.57]}, "c": {"300 K": [0.0073, 0.073, 0.7, 5.2], "600 K": [0.0045, 0.045, 0.44, 3.6], "900 K": [0.003, 0.03, 0.3, 2.7]}}, "fermi_level_below_the_valence_band_top_eV": {"300 K": [-0.12, -0.06, 0.01, 0.1], "600 K": [-0.32, -0.2, -0.08, 0.05], "900 K": [-0.55, -0.38, -0.2, -0.01]}, "conductivity_mass_in_electron_masses": {"300 K": [2.9, 2.9, 3.2, 5.1], "600 K": [5.3, 5.3, 5.5, 6.8], "900 K": [7.8, 7.8, 7.9, 8.9]}, "seebeck_mass_in_electron_masses": {"300 K": [2.4, 2.4, 2.5, 3.4], "600 K": [3.4, 3.4, 3.5, 4.0], "900 K": [3.8, 3.8, 3.8, 3.8]}, "highest_power_factor_over_relaxation_time_1e10_W_per_m_K2_s": {"300 K": 5.2, "600 K": 13, "900 K": 16}, "doping_at_that_power_factor_per_cm3": {"300 K": 4e+20, "600 K": 1e+21, "900 K": 1e+21}, "seebeck_coefficient_at_that_power_factor_microvolt_per_K": {"300 K": 135, "600 K": 178, "900 K": 221}, "gap_of_these_bands_eV": 5.43}, "structure": {"cell": {"a": 6.487, "b": 15.28, "c": 6.755}, "sites": [["Ba", "4c", 0, 0.1291, 0.25], ["Zn", "4c", 0, 0.3897, 0.25], ["Cl", "8d", 0.1425, 0.299, 0.0189], ["Cl", "8d", 0.2458, 0.037, 0.9071]], "relaxed_in": "r²SCAN+rVV10", "starting_structure": "a measured one from the Crystallography Open Database"}, "ground_state": {"method": "r²SCAN+rVV10", "program": "dft", "energy_above_hull_meV_per_atom": 0, "magnetic_order": "none"}, "notes_on_the_results": {"notes": ["The bands have a gap of 5.43 eV, against a gap of 5.44 eV without spin–orbit coupling.", "The sums count the calculated bands' states within 1.2 eV of the band edges, with BoltzTraP2's limit on the Fermi function's argument (fd._FD_XMAX) set to 60. For the second set, our script finds the mean squared velocity at each energy in bins of 0.005 meV, on up to eight randomly shifted k-meshes.", "BoltzTraP2 interpolated the bands from 297 k-points that symmetry leaves distinct, and misses further points near the edges by about 2 meV. The crystal's lattice planes lie up to 15.3 Å apart, so each k-point near a band edge was put on a line of 16 across the zone, at right angles to those planes. As a check, the sums were repeated with lines of half as many, and with a Fourier series that is smoother from one line to the next, each time with other random shifts. That changes the given tables of Seebeck coefficients and conductivities by 4% or less, with a coefficient's size taken as at least 86 μV/K and at most 500.", "The highest power factor is sought among the dopings of 10¹⁷ to 10²¹ per cm³ that give the coefficient the carriers' own sign, and leave the Fermi level within 0.5 eV of the gap. At 600 and 900 K it is still rising at one of those limits."]}, "run_times": {"this_property": ["r²SCAN single point (24 atoms, 18 k-points): 16 s on 4 vCPUs (AMD EPYC).", "r²SCAN single point (24 atoms, 60 k-points): 12 s on 16 vCPUs (AMD EPYC).", "r²SCAN single point with band energies (24 atoms, 18 k-points, bands at 36 k-points): 19 s on 16 vCPUs (AMD EPYC).", "r²SCAN single point with band energies (24 atoms, 18 k-points, bands at 4 k-points): 19 s on 4 vCPUs (AMD EPYC).", "r²SCAN+SOC single point with band energies, 3 runs (24 atoms, 18 k-points): from 48 s (bands at 29 k-points) to 75 s (bands at 61 k-points) on 16 vCPUs (Intel Xeon), summing to 2.9 min.", "r²SCAN+SOC single point with band energies, 2 runs (24 atoms, 18 k-points): 1.7 min (bands at 111 k-points) and 4.7 min (bands at 112 k-points) on 16 vCPUs (Intel Xeon).", "BoltzTraP2, band interpolation and Boltzmann transport, 3 runs (24 atoms, 35 bands): from 23 s (160 irreducible k-points) to 34 s (297 irreducible k-points) on 4 vCPUs (AMD EPYC), summing to 91 s.", "Together these used 2.8 vCPU-hours."]}}